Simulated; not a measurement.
{"material": "Ti₃Pd₅ on ZnO(10-10)", "family": "contacts to zinc oxide and gallium oxide", "design": {"semiconductor": "ZnO", "face": "(10-10)", "contact": "Ti3Pd5"}, "name": "Ti₃Pd₅ on ZnO(10-10)", "semiconductor": "ZnO", "semiconductor_face": "(10-10)", "contact": "Ti3Pd5", "contact_structure": "relaxed from COD 1522190", "contact_space_group": "P4/mmm", "spin": "none, so any magnetic order is left out", "terminating_element": null, "segregated_element": null, "method": "Periodic cells of alternating semiconductor and contact, each with two interfaces and its own orientation of the contact, which takes the strain. The learned potential PET-MAD chose each cell's endings and arrangement. Our DFT code then relaxed all but the semiconductor's middle in r²SCAN (PAW, 480 eV). A barrier joins r²SCAN's Fermi level to the bulk's HSE06 band edges through the electrostatic potential in that middle, with spin–orbit coupling in the valence edge. It and the interface energy are means of the cell's two interfaces. The interface energy is against the bulk semiconductor and the strained contact, whose strain energy is the learned potential's, at the chemical potentials given, and against the pure element for any added atoms. A relaxation has settled once its forces are under 0.12 eV/Å and the next step promises under 0.03 eV, or once they are under 0.35 eV/Å and two steps have gained under 0.03 eV.", "check_against_measurements": {"summary": "This method failed its comparison with measurements on such contacts. Against published electron barriers of 28 contacts on ZnO and β-Ga₂O₃, it was 0.57 eV off (root mean square), and 0.28 eV too low on average. The difference between two contacts was 0.75 eV off, which is worse than the 0.25 eV of predicting none, as it makes barriers vary with the metal far more than measured ones do. Compounds and interface energies are unchecked. That comparison came before the search was made to favour stoichiometric faces, and a rerun of most of its cases was still worse than predicting none. The calculated gaps of ZnO and β-Ga₂O₃ are only 2.50 and 4.19 eV, against a measured 3.35 (as quoted in Allen's thesis, University of Canterbury, 2008) and 4.88 (as quoted by Mock et al., Physical Review B 96, 245205, 2017), so hole barriers are probably too low. So these values are this method's, and aren't known to be a real contact's.", "properties": {}}, "notes": ["every interface is clean and at 0 K; the search lets the outer 3 to 4 Å of each crystal mix, which for a reactive metal can take up most or all of the contact, as that may be only 11 Å thick", "the search is short and can miss the lowest arrangement, and the barriers have no image lowering or band bending", "the k-mesh is shifted to leave out the zone's centre, so states at a band's very edge aren't sampled; a negative barrier means that the Fermi level lies in the band, and its size is rough", "VASP supplied the band edges' small steps from the k-mesh to the true extrema, and the spin–orbit shift"], "caution": "Some of these results are doubtful; see the notes after them.", "electron_barrier_eV": -0.35, "hole_barrier_eV": 2.85, "hse06_band_gap_eV": 2.5, "interface_energy_J_per_m2": -1.92, "values_are": "means over the cells", "cells_without_a_result": 0, "barrier_standard_error_eV": 0.27, "barrier_standard_error_is": "from the 0.27 eV by which such a contact's cells usually scatter", "chemical_potentials_against_the_elements_eV": {"Zn": -1.64, "O": -1.64, "Ti": -0.86, "Pd": -0.51}, "cells": [{"contact_face": "(001)", "contact_strains_percent": [6.4, -1.1], "area_angstrom2": 67.7, "formula": "O67Pd42Ti31Zn58", "electron_barrier_eV": -0.35, "hole_barrier_eV": 2.85, "interface_energy_J_per_m2": -1.92, "k_mesh": [4, 4, 1], "largest_force_eV_per_angstrom": 0.108, "relaxation_settled": true, "thickest_mixed_layer_angstrom": 2.7, "contact_atoms": 73, "contact_atoms_over_3.6_angstrom_from_the_semiconductors": 46, "structure_from_the_learned_potential": {"lattice_angstrom": [[6.478, 0.0, 0.0], [0.0, 10.451, 0.0], [-2.03, -4.727, 38.757]], "species": ["Pd", "Pd", "Pd", "Pd", "Pd", "Pd", "Pd", "Pd", "Pd", "Pd", "Pd", "Pd", "Zn", "Ti", "Ti", "Ti", "O", "Ti", "Ti", "Zn", "O", "O", "O", "Ti", "O", "O", "O", "O", "Ti", "Zn", "Zn", "Zn", "O", "Zn", "Zn", "O", "O", "O", "Zn", "O", "Zn", "O", "O", "O", "O", "Zn", "Zn", "Zn", "Zn", "Zn", "O", "Zn", "O", "Zn", "O", "Zn", "O", "Zn", "O", "Zn", "O", "Zn", "O", "Zn", "O", "Zn", "O", "Zn", "O", "Zn", "O", "Zn", "O", "Zn", "O", "Zn", "O", "Zn", "O", "Zn", "O", "Zn", "O", "Zn", "O", "Zn", "O", "Zn", "O", "Zn", "O", "Zn", "O", "Zn", "O", "Zn", "O", "Zn", "O", "Zn", "O", "Zn", "O", "Zn", "O", "Zn", "O", "Zn", "O", "Zn", "O", "Zn", "O", "Zn", "Zn", "Zn", "Zn", "O", "O", "O", "O", "O", "O", "O", "Zn", "Zn", "Zn", "O", "Zn", "Zn", "Zn", "O", "Zn", "Zn", "O", "O", "O", "O", "O", "O", "O", "Zn", "Ti", "Ti", "Ti", "O", "O", "Ti", "Ti", "Ti", "Pd", "Pd", "Pd", "Pd", "Pd", "Pd", "Pd", "Pd", "Pd", "Pd", "Pd", "Pd", "Ti", "Ti", "Ti", "Ti", "Ti", "Ti", "Pd", "Pd", "Pd", "Pd", "Pd", "Pd", "Ti", "Ti", "Ti", "Ti", "Ti", "Ti", "Pd", "Pd", "Pd", "Pd", "Pd", "Pd", "Pd", "Pd", "Pd", "Pd", "Pd", "Pd", "Ti", "Ti", "Ti", "Ti", "Ti", "Ti"], "cartesian_positions_angstrom": [[4.928, 5.576, -14.608], [5.055, 8.795, -14.525], [1.794, 5.736, -14.489], [1.795, 2.229, -14.43], [1.662, 8.718, -14.451], [4.961, 2.176, -14.417], [3.307, 0.088, -13.175], [0.3, 0.385, -13.011], [0.11, 4.083, -12.88], [3.365, 4.171, -12.846], [6.435, 6.834, -12.716], [3.528, 7.018, -12.616], [5.262, 8.956, -12.046], [5.073, 2.275, -11.829], [1.658, 8.622, -11.843], [1.815, 2.434, -11.788], [3.384, 1.424, -11.33], [1.607, 5.422, -10.939], [4.92, 5.236, -10.808], [0.205, 0.376, -10.477], [1.49, 7.3, -10.318], [4.946, 3.389, -10.194], [2.339, 9.483, -10.201], [3.942, 0.013, -10.153], [1.72, 3.55, -10.174], [4.714, 8.622, -9.851], [6.308, 5.637, -9.554], [3.448, 5.84, -9.508], [3.127, 7.767, -9.407], [6.326, 7.671, -9.304], [0.123, 2.479, -9.242], [3.308, 2.936, -9.161], [3.63, 1.032, -8.761], [0.005, 0.084, -7.767], [6.448, 5.166, -7.556], [3.161, 8.36, -7.586], [6.474, 8.479, -7.551], [0.007, 3.214, -7.472], [3.257, 5.295, -7.409], [3.255, 3.358, -7.291], [3.258, 10.401, -7.178], [1.569, 5.861, -6.627], [4.901, 5.901, -6.586], [1.563, 0.586, -6.55], [4.972, 0.55, -6.476], [4.899, 7.871, -6.542], [1.621, 2.576, -6.494], [4.879, 2.531, -6.491], [1.517, 7.828, -6.511], [4.875, -0.016, -4.599], [4.848, 8.456, -4.705], [4.862, 5.235, -4.665], [4.864, 3.257, -4.676], [1.601, 0.008, -4.64], [1.623, 8.473, -4.699], [1.615, 5.237, -4.673], [1.616, 3.259, -4.672], [3.239, 7.846, -3.74], [3.239, 5.866, -3.74], [3.239, 2.62, -3.74], [3.239, 0.64, -3.74], [6.478, 7.846, -3.74], [6.478, 5.866, -3.74], [6.478, 2.62, -3.74], [6.478, 0.64, -3.74], [6.478, 0.008, -1.87], [6.478, 8.479, -1.87], [6.478, 5.233, -1.87], [6.478, 3.253, -1.87], [3.239, 0.008, -1.87], [3.239, 8.479, -1.87], [3.239, 5.233, -1.87], [3.239, 3.253, -1.87], [4.858, 7.846, -0.935], [4.858, 5.866, -0.935], [4.858, 2.62, -0.935], [4.858, 0.64, -0.935], [1.619, 7.846, -0.935], [1.619, 5.866, -0.935], [1.619, 2.62, -0.935], [1.619, 0.64, -0.935], [1.619, 0.008, 0.935], [1.619, 8.479, 0.935], [1.619, 5.233, 0.935], [1.619, 3.253, 0.935], [4.858, 0.008, 0.935], [4.858, 8.479, 0.935], [4.858, 5.233, 0.935], [4.858, 3.253, 0.935], [6.478, 7.846, 1.87], [6.478, 5.866, 1.87], [6.478, 2.62, 1.87], [6.478, 0.64, 1.87], [3.239, 7.846, 1.87], [3.239, 5.866, 1.87], [3.239, 2.62, 1.87], [3.239, 0.64, 1.87], [3.239, 0.008, 3.74], [3.239, 8.479, 3.74], [3.239, 5.233, 3.74], [3.239, 3.253, 3.74], [6.478, 0.008, 3.74], [6.478, 8.479, 3.74], [6.478, 5.233, 3.74], [6.478, 3.253, 3.74], [1.62, 7.831, 4.623], [1.618, 5.851, 4.682], [1.619, 2.625, 4.664], [1.618, 0.651, 4.68], [4.862, 7.846, 4.644], [4.854, 5.868, 4.675], [4.856, 2.619, 4.651], [4.859, 0.642, 4.676], [4.854, 10.385, 6.484], [1.596, 5.19, 6.497], [4.832, 5.23, 6.493], [1.621, 10.416, 6.498], [1.674, 8.444, 6.511], [4.922, 8.413, 6.574], [4.841, 3.246, 6.583], [1.587, 3.21, 6.632], [3.254, 0.638, 7.398], [6.456, 0.564, 7.449], [6.466, 5.83, 7.455], [3.276, 7.794, 7.428], [0.09, 7.817, 7.453], [6.428, 2.514, 7.448], [3.202, 5.807, 7.477], [3.236, 2.593, 7.482], [6.283, 4.938, 9.138], [3.196, 0.16, 9.255], [3.269, 8.592, 9.23], [3.175, 5.115, 9.267], [0.042, 0.1, 9.326], [0.467, 8.576, 9.324], [6.173, 2.93, 9.507], [3.342, 3.035, 9.54], [1.6, 1.045, 9.984], [4.849, 5.886, 10.003], [1.448, 4.741, 10.135], [4.853, 0.593, 10.336], [5.518, 7.824, 10.459], [2.005, 8.339, 10.563], [1.506, 2.776, 10.623], [4.755, 2.531, 10.751], [2.68, 6.718, 11.2], [2.751, 9.604, 11.62], [4.444, 5.848, 11.882], [1.327, 5.519, 11.949], [4.581, 9.92, 11.959], [6.05, 3.802, 12.603], [3.095, 3.821, 12.689], [2.776, 1.069, 13.029], [6.359, 0.996, 12.957], [6.074, 7.663, 12.889], [3.047, 7.61, 13.377], [1.239, 9.536, 14.488], [1.224, 5.831, 14.544], [4.699, 9.61, 14.503], [4.755, 5.719, 14.539], [4.64, 2.584, 14.629], [1.274, 2.825, 14.612], [2.989, 4.296, 15.822], [2.95, 0.809, 15.62], [2.984, 7.826, 15.77], [6.198, 4.252, 16.077], [6.263, 0.844, 15.703], [6.199, 7.717, 15.632], [1.497, 2.316, 17.304], [1.24, 9.398, 17.27], [1.474, 6.235, 17.318], [4.466, 2.286, 17.318], [4.687, 9.621, 17.288], [4.465, 6.228, 17.295], [2.982, 4.284, 18.793], [2.961, 0.713, 18.87], [2.978, 7.83, 18.92], [6.206, 4.3, 18.907], [6.229, 0.838, 18.853], [6.192, 7.713, 18.84], [1.38, 2.59, 20.058], [1.253, 9.449, 20.061], [1.4, 6.04, 20.073], [4.566, 2.538, 20.057], [4.686, 9.487, 20.074], [4.541, 6.042, 20.053], [3.0, 4.329, 21.576], [2.938, 0.718, 21.492], [2.988, 7.809, 21.626], [6.18, 4.346, 21.591], [6.24, 0.815, 21.568], [6.194, 7.67, 21.63], [1.35, 2.558, 22.837], [1.327, 9.526, 22.914], [1.357, 5.987, 22.972], [4.567, 2.487, 22.825], [4.608, 9.532, 22.929], [4.591, 6.035, 23.03]]}, "structure_relaxed_in_r2scan": {"lattice_angstrom": [[6.478, 0.0, 0.0], [0.0, 10.451, 0.0], [-1.989, -4.75, 38.795]], "species": ["Pd", "Pd", "Pd", "Pd", "Pd", "Pd", "Pd", "Pd", "Pd", "Pd", "Pd", "Pd", "Zn", "Ti", "Ti", "Ti", "O", "Ti", "Ti", "Zn", "O", "O", "O", "Ti", "O", "O", "O", "O", "Ti", "Zn", "Zn", "Zn", "O", "Zn", "Zn", "O", "O", "O", "Zn", "O", "Zn", "O", "O", "O", "O", "Zn", "Zn", "Zn", "Zn", "Zn", "O", "Zn", "O", "Zn", "O", "Zn", "O", "Zn", "O", "Zn", "O", "Zn", "O", "Zn", "O", "Zn", "O", "Zn", "O", "Zn", "O", "Zn", "O", "Zn", "O", "Zn", "O", "Zn", "O", "Zn", "O", "Zn", "O", "Zn", "O", "Zn", "O", "Zn", "O", "Zn", "O", "Zn", "O", "Zn", "O", "Zn", "O", "Zn", "O", "Zn", "O", "Zn", "O", "Zn", "O", "Zn", "O", "Zn", "O", "Zn", "O", "Zn", "O", "Zn", "Zn", "Zn", "Zn", "O", "O", "O", "O", "O", "O", "O", "Zn", "Zn", "Zn", "O", "Zn", "Zn", "Zn", "O", "Zn", "Zn", "O", "O", "O", "O", "O", "O", "O", "Zn", "Ti", "Ti", "Ti", "O", "O", "Ti", "Ti", "Ti", "Pd", "Pd", "Pd", "Pd", "Pd", "Pd", "Pd", "Pd", "Pd", "Pd", "Pd", "Pd", "Ti", "Ti", "Ti", "Ti", "Ti", "Ti", "Pd", "Pd", "Pd", "Pd", "Pd", "Pd", "Ti", "Ti", "Ti", "Ti", "Ti", "Ti", "Pd", "Pd", "Pd", "Pd", "Pd", "Pd", "Pd", "Pd", "Pd", "Pd", "Pd", "Pd", "Ti", "Ti", "Ti", "Ti", "Ti", "Ti"], "cartesian_positions_angstrom": [[4.874, 5.633, -14.606], [4.939, 8.849, -14.542], [1.769, 5.719, -14.507], [1.724, 2.277, -14.44], [1.667, 8.771, -14.47], [4.965, 2.18, -14.412], [3.241, 0.186, -13.175], [0.301, 0.39, -13.022], [0.036, 4.073, -12.884], [3.344, 4.172, -12.879], [6.424, 6.906, -12.756], [3.511, 7.025, -12.569], [5.234, 9.024, -12.09], [5.093, 2.21, -11.776], [1.647, 8.642, -11.843], [1.786, 2.468, -11.808], [3.335, 1.479, -11.258], [1.435, 5.434, -10.998], [4.926, 5.234, -10.868], [0.216, 0.37, -10.463], [1.504, 7.323, -10.325], [4.88, 3.427, -10.204], [2.305, 9.542, -10.262], [3.929, 0.052, -10.106], [1.766, 3.644, -10.213], [4.717, 8.695, -9.838], [6.339, 5.666, -9.592], [3.583, 5.953, -9.375], [3.141, 7.752, -9.428], [6.332, 7.723, -9.331], [0.1, 2.521, -9.347], [3.28, 2.972, -9.148], [3.548, 1.07, -8.721], [0.012, 0.082, -7.781], [6.462, 5.189, -7.607], [3.162, 8.396, -7.588], [6.476, 8.478, -7.545], [0.011, 3.23, -7.532], [3.286, 5.338, -7.419], [3.256, 3.402, -7.279], [3.247, 10.409, -7.164], [1.58, 5.873, -6.624], [4.939, 5.913, -6.561], [1.552, 0.614, -6.532], [4.976, 0.574, -6.48], [4.893, 7.886, -6.552], [1.61, 2.599, -6.522], [4.891, 2.551, -6.526], [1.527, 7.843, -6.522], [4.878, -0.007, -4.624], [4.849, 8.461, -4.693], [4.866, 5.23, -4.683], [4.867, 3.252, -4.677], [1.597, 0.013, -4.656], [1.622, 8.474, -4.688], [1.613, 5.238, -4.7], [1.612, 3.261, -4.67], [3.239, 7.846, -3.74], [3.239, 5.866, -3.74], [3.239, 2.62, -3.74], [3.239, 0.64, -3.74], [6.478, 7.846, -3.74], [6.478, 5.866, -3.74], [6.478, 2.62, -3.74], [6.478, 0.64, -3.74], [6.478, 0.008, -1.87], [6.478, 8.479, -1.87], [6.478, 5.233, -1.87], [6.478, 3.253, -1.87], [3.239, 0.008, -1.87], [3.239, 8.479, -1.87], [3.239, 5.233, -1.87], [3.239, 3.253, -1.87], [4.858, 7.846, -0.935], [4.858, 5.866, -0.935], [4.858, 2.62, -0.935], [4.858, 0.64, -0.935], [1.619, 7.846, -0.935], [1.619, 5.866, -0.935], [1.619, 2.62, -0.935], [1.619, 0.64, -0.935], [1.619, 0.008, 0.935], [1.619, 8.479, 0.935], [1.619, 5.233, 0.935], [1.619, 3.253, 0.935], [4.858, 0.008, 0.935], [4.858, 8.479, 0.935], [4.858, 5.233, 0.935], [4.858, 3.253, 0.935], [6.478, 7.846, 1.87], [6.478, 5.866, 1.87], [6.478, 2.62, 1.87], [6.478, 0.64, 1.87], [3.239, 7.846, 1.87], [3.239, 5.866, 1.87], [3.239, 2.62, 1.87], [3.239, 0.64, 1.87], [3.239, 0.008, 3.74], [3.239, 8.479, 3.74], [3.239, 5.233, 3.74], [3.239, 3.253, 3.74], [6.478, 0.008, 3.74], [6.478, 8.479, 3.74], [6.478, 5.233, 3.74], [6.478, 3.253, 3.74], [1.619, 7.835, 4.64], [1.619, 5.852, 4.674], [1.619, 2.625, 4.688], [1.618, 0.648, 4.684], [4.863, 7.849, 4.657], [4.854, 5.87, 4.661], [4.856, 2.618, 4.67], [4.859, 0.638, 4.676], [4.85, 10.402, 6.511], [1.6, 5.196, 6.51], [4.832, 5.238, 6.497], [1.627, 10.444, 6.535], [1.677, 8.468, 6.504], [4.93, 8.429, 6.56], [4.844, 3.257, 6.57], [1.584, 3.216, 6.63], [3.263, 0.656, 7.434], [6.45, 0.56, 7.48], [6.466, 5.864, 7.432], [3.28, 7.811, 7.426], [0.095, 7.849, 7.471], [6.422, 2.515, 7.48], [3.206, 5.827, 7.473], [3.242, 2.62, 7.519], [6.266, 4.976, 9.125], [3.197, 0.187, 9.315], [3.308, 8.608, 9.206], [3.189, 5.208, 9.309], [0.032, 0.121, 9.389], [0.478, 8.581, 9.335], [6.152, 2.984, 9.456], [3.351, 3.119, 9.496], [1.589, 1.135, 9.946], [4.883, 5.935, 10.028], [1.436, 4.821, 10.106], [4.853, 0.66, 10.42], [5.485, 7.876, 10.478], [2.037, 8.32, 10.535], [1.501, 2.883, 10.551], [4.744, 2.607, 10.765], [2.704, 6.71, 11.133], [2.739, 9.662, 11.514], [4.473, 5.821, 11.925], [1.345, 5.543, 11.971], [4.525, 9.936, 12.029], [6.082, 3.808, 12.602], [3.045, 3.738, 12.63], [2.746, 0.972, 13.167], [6.295, 0.976, 13.106], [6.074, 7.692, 12.883], [3.071, 7.602, 13.385], [1.206, 9.438, 14.561], [1.238, 5.848, 14.567], [4.689, 9.518, 14.594], [4.719, 5.732, 14.568], [4.566, 2.596, 14.637], [1.31, 2.804, 14.633], [2.973, 4.299, 15.864], [2.934, 0.796, 15.682], [2.957, 7.784, 15.826], [6.18, 4.214, 15.982], [6.218, 0.858, 15.737], [6.192, 7.689, 15.74], [1.473, 2.425, 17.342], [1.289, 9.563, 17.296], [1.422, 6.043, 17.334], [4.473, 2.357, 17.343], [4.647, 9.633, 17.332], [4.501, 6.077, 17.324], [2.98, 4.279, 18.884], [2.961, 0.744, 18.879], [2.964, 7.801, 18.873], [6.203, 4.31, 18.934], [6.207, 0.82, 18.878], [6.202, 7.759, 18.834], [1.338, 2.57, 20.088], [1.305, 9.464, 20.07], [1.356, 6.048, 20.058], [4.594, 2.546, 20.088], [4.625, 9.464, 20.084], [4.578, 6.071, 20.052], [2.99, 4.355, 21.585], [2.956, 0.763, 21.517], [2.962, 7.749, 21.654], [6.181, 4.362, 21.612], [6.209, 0.776, 21.58], [6.215, 7.71, 21.65], [1.333, 2.555, 22.836], [1.339, 9.519, 22.939], [1.346, 5.999, 23.05], [4.572, 2.505, 22.883], [4.589, 9.535, 22.971], [4.6, 6.051, 23.047]]}}], "notes_on_the_results": {"known_limit": "This design's search didn't favour stoichiometric faces.", "notes": ["in cell 1 one or more of the contact's atoms have at least four O neighbours, as in their oxide, which the mixed layer's thickness can miss; the barrier is that of this reacted interface", "in cell 1 the two interfaces together hold much more O than the semiconductor's formula gives, as the search could add and remove atoms; a real contact with less O to draw on could have another barrier", "the chemical potentials given are in the middle of the range that the two crystals allow; the search could add or remove atoms at those, as if from a reservoir, and the interface energy includes what that gained; had the two crystals been their only source, with pure elements left over, the same cells would give about 0.4 J/m², or less if those elements reacted in turn", "at electron barriers under 0.37 eV the Fermi level is inside r²SCAN's own conduction band, whose electrons may hold the barrier up", "in its cell the two crystals have mixed, so the interface isn't abrupt: the barrier there is that of the mixed layer found, and not of the contact's own crystal and face, and the interface energy includes the heat of that reaction, as far as this thin cell and short search let it go"]}, "run_times": ["structure search with the learned potential PET-MAD (198 atoms): 1,145 s on 16 vCPUs (AMD EPYC).", "r²SCAN relaxation in our DFT code (198 atoms): 476 s on 16 vCPUs (AMD EPYC).", "r²SCAN single point in our DFT code (198 atoms): 250 s on 60 vCPUs (AMD EPYC)."]}